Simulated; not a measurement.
{"material": "amorphous Si₇₆Ga₂₄ oxide", "nominal_atomic_percent": {"Ga": 8.33, "O": 65.28, "Si": 26.39}, "how_its_cells_were_made": "The learned potential PET-MAD-S 1.6 cooled 6 melts of about 98 atoms (starting temperature 4100 to 4500 K) at 90 to 98 K/ps, with its pressure corrected to DFT's, to 45% of their starting temperature, and then to 300 K in a few ps. VASP, in r²SCAN+rVV10 without spin, then relaxed each glass's atoms and volume at 0 K. Springs kept the hot anions from pairing. So fast a quench leaves more disorder than a real glass has, and the composition may really crystallise or unmix.", "cell": "Number 5 of 6. One cell's values scatter about the glass's.", "atoms_in_the_cell": {"Ga": 8, "O": 64, "Si": 26}, "structure": {"method": "A learned potential's quench, last relaxed in r²SCAN+rVV10 by our DFT code.", "cubic_cell_side_angstrom": 11.248, "positions_angstrom": {"Ga": [[10.82, 10.15, 8.72], [8.52, 6.84, 3.2], [3.82, 10.17, 10.32], [8.43, 7.93, 0.21], [8.62, 0.78, 7.14], [6.69, 9.84, 7.12], [0.68, 2.8, 1.08], [10.43, 6.86, 9.34]], "O": [[6.89, 0.35, 7.89], [2.66, 4.12, 6.6], [2.68, 0.14, 6.24], [6.97, 6.76, 4.09], [8.46, 6.37, 1.36], [8.61, 2.18, 2.05], [8.35, 4.49, 8.4], [5.01, 10.47, 0.38], [0.62, 10.09, 1.87], [2.99, 9.02, 2.3], [10.04, 8.64, 0.57], [2.07, 11.15, 3.73], [2.13, 4.66, 4.07], [1.17, 8.63, 4.01], [10.57, 6.14, 11.0], [11.11, 5.68, 8.16], [0.56, 1.82, 10.84], [6.6, 2.39, 4.47], [1.33, 0.07, 8.68], [1.6, 2.24, 5.07], [3.76, 6.7, 3.55], [2.57, 0.07, 11.02], [7.12, 8.94, 0.77], [3.91, 10.69, 8.52], [9.9, 0.29, 8.22], [9.01, 0.15, 3.71], [3.47, 8.39, 10.23], [10.12, 4.46, 1.84], [8.97, 3.71, 4.06], [7.27, 11.13, 10.5], [8.34, 7.16, 9.77], [7.23, 4.37, 5.98], [9.24, 5.92, 6.36], [11.15, 2.37, 2.65], [4.7, 7.38, 1.15], [6.03, 8.8, 5.81], [0.24, 7.09, 5.87], [5.7, 6.92, 10.0], [6.93, 6.49, 7.62], [5.35, 8.74, 3.3], [8.74, 2.21, 6.13], [4.42, 3.99, 8.61], [8.16, 10.52, 6.06], [6.75, 8.93, 8.64], [0.18, 4.44, 5.82], [10.22, 9.35, 5.06], [3.81, 4.67, 1.96], [2.92, 1.95, 8.1], [4.68, 4.2, 4.32], [5.42, 1.69, 9.67], [6.4, 4.03, 10.25], [7.05, 0.07, 1.87], [7.9, 9.03, 3.87], [4.86, 2.64, 6.45], [8.84, 4.16, 10.95], [7.99, 2.14, 9.38], [1.59, 4.25, 0.69], [10.21, 7.16, 3.56], [10.74, 8.43, 8.57], [0.05, 10.53, 10.59], [3.42, 5.81, 10.81], [4.01, 1.56, 4.29], [9.59, 11.19, 1.17], [3.93, 3.26, 11.09]], "Si": [[6.84, 0.97, 9.42], [10.67, 10.06, 0.81], [9.72, 3.15, 2.73], [1.22, 0.46, 10.34], [10.86, 5.77, 6.59], [7.89, 3.14, 5.16], [4.31, 7.18, 10.83], [5.02, 3.25, 9.93], [1.73, 9.74, 2.99], [5.04, 2.71, 4.83], [7.9, 3.72, 9.74], [11.07, 8.02, 4.63], [6.87, 7.37, 8.98], [1.61, 3.85, 5.38], [9.53, 5.3, 0.6], [3.15, 4.53, 0.5], [6.57, 10.43, 0.57], [8.86, 10.09, 4.65], [2.58, 0.96, 4.82], [7.92, 5.33, 7.08], [6.48, 8.31, 4.35], [3.7, 3.2, 7.42], [8.53, 0.57, 2.2], [4.17, 7.94, 2.55], [2.79, 0.36, 7.85], [3.59, 5.08, 3.49]]}}, "density": {"method": "The volume that VASP's r²SCAN+rVV10 gave after the learned potential's quench.", "known_error": "It was 4% from the measured density (root mean square) in 45 oxide glasses and dense films.", "g_per_cm3": 2.7}, "thermal_conductivity": {"method": "Calculated by the harmonic theory of Allen and Feldman, in r²SCAN+rVV10 without spin, by our plane-wave PAW DFT code. That relaxed the cell's atoms again at its volume, to 0.003 eV/Å, and found its force constants by perturbation theory, at 500 eV and Γ. They were interpolated to 4×4×4 wavevectors, with the long-ranged forces of the Born charges. A mode's diffusivity sums its couplings to the others by the heat flux, and we gave that sum's delta function a Gaussian's standard deviation of 1.5 meV, which is four spacings of the lower half of the modes. The modes have Bose–Einstein statistics, and the structure is frozen at every temperature. Anharmonicity, the long free paths of sound waves, any electrons' heat and a film's interfaces are left out.", "known_error": "It usually reads low, and it failed its check on films. For about 55 bulk oxide glasses at room temperature, it gave a median 0.8 of the measured value, and 0.65 to 1.1 for eight in ten. About a quarter of those were measured as diffusivities, which we multiplied by our own heat capacities. For 19 oxide and nitride films the median was 0.8 too, but that range was 0.5 to 1.6, and it predicted the changes between one laboratory's films no better than assuming none. In–Zn and In–Ga–Zn oxides read 0.45 to 0.75, and no oxide of Hf or Zr could be checked. Other temperatures are nearly unchecked, and the cold values can be much lower still, as Si₃N₄'s was at 100 K.", "at_300_k_w_per_m_k": 0.76, "along_x_y_and_z_at_300_k_w_per_m_k": [0.673, 0.782, 0.825], "by_temperature_w_per_m_k": {"100 K": 0.41, "150 K": 0.547, "200 K": 0.641, "250 K": 0.709, "300 K": 0.76, "400 K": 0.831, "500 K": 0.875, "600 K": 0.905}}, "dielectric_response": {"method": "Perturbation theory in r²SCAN+rVV10 by our DFT code, on a shifted 2×2×2 mesh, with the ions' part from the harmonic modes at Γ. One soft mode can dominate that part in a cell.", "known_error": "These weren't themselves checked against measurements. In 356 oxide cells both constants were a median 2% above those of a method in VASP, whose static constant erred by about 25% against measured oxides. That one was 1.6 to 1.8 times too high for five of nine films with much La or Zr, and only 0.4 to 0.6 of the four highest measured constants, those of Nb₂O₅, SrTa₂O₆, LaLuO₃ and a bismuth borate.", "electronic_dielectric_constant": 2.34, "static_dielectric_constant": 5.15, "mean_born_charges_e": {"Ga": 2.65, "O": -1.64, "Si": 3.22}}, "run_times": ["r²SCAN+rVV10 relaxation, perturbation theory with a field and Allen–Feldman sums in our DFT code (98 atoms): 424 s on 16 vCPUs (AMD EPYC)."]}